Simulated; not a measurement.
{"step": "Ru(acac)3* → Ru(CH3C(O)CHC(CH2)O)(acac)2* + H*", "abbreviations": {"acac": "acetylacetonate, C5H7O2"}, "face": "Ru(10-15)", "about": "Part of a network of reactions for the thermal atomic layer deposition of Ru on itself. The slab was cut from the crystal at rev-vdW-DF2's lattice (a = 2.711, c = 4.276 Å), and is 7.2 Å thick, with its lowest 50% of atoms held. It has narrow (0001) terraces, between steps of both close-packed sorts. In rev-vdW-DF2's tests of this slab with Cl, CO and an adatom, a finer k-mesh than the energies' moved an energy of adsorption by up to 0.01 eV (0.6%), a wider cell (where the site was the same) by 0.01 eV (0.6%), and more held layers by 0.13 eV (7.0%), where the percentages are of those energies' mean size.", "method": "Plane-wave PAW DFT in our DFT code. rev-vdW-DF2 made the structures and vibrations, from starts that learned potentials proposed, and r²SCAN+rVV10, optB88-vdW and RPBE are single points on those structures. optB88-vdW is close kin to rev-vdW-DF2, so their agreement shows little, and RPBE has no dispersion, so it binds large fragments too weakly. A star marks what is adsorbed. Each fragment is alone in its cell on a clean face, where a film that grows is crowded and rough. Energies are electronic, with no zero-point energy unless they say so. The slab is Ru100, with its lowest 50 atoms held, in a cell of 1.69 nm² by 27.5 Å, with a dipole correction. Its k-mesh is 2×2 shifted for structures and 2×2 shifted for energies, which are extrapolated from a Gaussian smearing of 0.2 eV. Each energy had a search for lower electronic states. rev-vdW-DF2's also tested for a magnet, and the other methods have spin only where it found one. Wavenumbers are with the slab held still, so by the reduced mass the stretch of a bond to one of its atoms is too low, by up to about half where that atom is much the lighter. Reactants and products are each at their lowest found, and apart, from runs that aren't among those timed here. For a metal complex that any cycle doses, a whole silane, H2, O2, O3 and N2O, that is only among the forms in which it lands from the gas. Free molecules and solids were relaxed in rev-vdW-DF2 too, in cells and meshes of their own, and each method has one cutoff for them and the slab. Atoms count as bonded within 1.22 times the sum of their covalent radii plus 0.1 Å, and hollows of different stacking aren't told apart.", "search": "The learned potential PET-MAD began 18 scans and 40 guesses with the bonds half made, and refined the lowest, which it also tried at 24 other places. Another learned potential climbed from 32 copies of the lowest tops. DFT tried 3 of the lowest paths, and a lower one may exist. Moves between sites and conformers are taken to be faster than the step. One calculator jumped between all these structures, which is the likely cause of any warning on its trajectory's energy.", "known_errors": ["Against 15 barriers of small molecules on Ru, Rh, Ir and NiAl, derived from measurements (three are those of functionals that match molecular beams, one of them RPBE), the mean absolute error was 0.41 eV (46% of the mean size) in rev-vdW-DF2, 0.50 (55%) in r²SCAN+rVV10, 0.35 (39%) in optB88-vdW and 0.16 (18%) in RPBE. On average rev-vdW-DF2 put the 7 from the gas 0.56 eV (77%) too low, the 5 splittings on the surface 0.29 eV (31%) too low and the 3 recombinations 0.28 eV (22%) too high. In rev-vdW-DF2, 29 differences between them of over 0.2 eV (0.87 on average) were 58% off, and 86% had the right sign. So rev-vdW-DF2 missed our pass mark (0.2 eV and 25%, with differences under 50% off and 85% right in sign). RPBE met it. Trends between faces are barely tested. No measured case had a halogen, a precursor or a large ligand, or was on Mo or a silicide.", "In all 26 whole reactions that were checked against tabulated enthalpies (of metal halides, carbonyls and RuO₄), all four methods put the way from the gaseous precursor to the film too far uphill, by a mean 1.6 to 1.9 eV a molecule (47% to 57% of the mean size). Their spread doesn't show this error, and how it's shared among the steps is unknown.", "A random 162 steps were searched again on PET-MAD alone, about three times as hard and from another seed. In rev-vdW-DF2 its top was over 0.1 eV lower (about 14% of a typical barrier) in 24, and that much higher in 11. Only 10 of the lower ones were converged saddles that lead to the products, and those were at most 0.5 eV lower.", "As a test of the program alone, VASP made r²SCAN+rVV10 single points on the same structures for 1099 steps of smaller fragments without spin. Its barriers differed from our DFT code's by a mean 0.004 eV (0.6% of their mean size), and by at most 0.03."], "outcome": "The top is a saddle that was converged on DFT's forces, with a negative curvature along its mode. DFT relaxations from its two sides gave the structures before and after it. Those could stop at 0.05 eV/Å, so either may be a shelf and no true minimum.", "top_above_the_reactants_eV": {"rev-vdW-DF2": 0.45, "r²SCAN+rVV10": 0.45, "optB88-vdW": 0.56, "RPBE": 0.73, "range": "0.28 eV, 51% of their mean size (0.11 eV without RPBE)"}, "top_above_the_free_molecule_eV": {"rev-vdW-DF2": -5.15, "r²SCAN+rVV10": -5.98, "optB88-vdW": -5.07, "RPBE": -0.71, "range": "5.27 eV, 125% of their mean size (0.91 eV without RPBE)", "signs": "agree"}, "reaction_energy_eV": {"rev-vdW-DF2": -0.81, "r²SCAN+rVV10": -0.89, "optB88-vdW": -0.68, "RPBE": -0.18, "range": "0.71 eV, 111% of their mean size (0.21 eV without RPBE)", "signs": "agree"}, "rates": {"about": "By transition-state theory, at kT/h over the highest in free energy of the top and the two sides, with no tunnelling, diffusion or count of equivalent paths. Where two fragments meet, a constant is per site, and is to be multiplied by both coverages. The adsorbate's atoms vibrate harmonically on a rigid slab, with imaginary modes and those under 50 cm⁻¹ raised to that, which understates the entropy of what is loosely bound.", "°C": [200, 300, 400], "forward": {"rev-vdW-DF2_zero_point_change_to_the_top_eV": -0.16, "rev-vdW-DF2_prefactor_over_the_top_at_300_°C_per_s": "1.6e+12", "log10_rate_constant_per_s": {"rev-vdW-DF2": [9.0, 9.6, 10.0], "r²SCAN+rVV10": [9.1, 9.6, 10.1], "optB88-vdW": [7.9, 8.7, 9.2], "RPBE": [6.0, 7.1, 7.9], "range": [3.1, 2.5, 2.2], "range_without_RPBE": [1.2, 0.9, 0.9]}}, "backward": {"rev-vdW-DF2_zero_point_change_to_the_top_eV": 0.06, "rev-vdW-DF2_prefactor_over_the_top_at_300_°C_per_s": "1.0e+13", "log10_rate_constant_per_s": {"rev-vdW-DF2": [-1.1, 1.4, 3.1], "r²SCAN+rVV10": [-1.9, 0.7, 2.6], "optB88-vdW": [-0.8, 1.6, 3.3], "RPBE": [2.6, 4.5, 5.7], "range": [4.5, 3.8, 3.1], "range_without_RPBE": [1.1, 0.9, 0.7]}}, "from_the_gas": {"about": "Of an ideal gas that is trapped at every collision, and then either leaves or takes this step, on 15 sites a nm².", "collisions_per_site_and_s_at_10_Pa": [4000.0, 3700.0, 3400.0], "log10_chance_per_collision": {"rev-vdW-DF2": [0.0, 0.0, 0.0], "r²SCAN+rVV10": [0.0, 0.0, 0.0], "optB88-vdW": [0.0, 0.0, 0.0], "RPBE": [-0.8, -2.3, -3.4], "range": [0.8, 2.3, 3.4], "range_without_RPBE": [0.0, 0.0, 0.0]}}}, "in_rev-vdW-DF2": {"apart": {"Ru(acac)3*": "Ru to 2 Ru; O to 1 Ru (×4); C to 1 Ru (×3); C to 2 Ru", "Ru(CH3C(O)CHC(CH2)O)(acac)2*": "Ru to 2 Ru; C to 1 Ru (×8); O to 1 Ru (×4)", "H*": "H to 2 Ru"}, "along_the_path": {"before": {"eV_against_the_top_on_the_structures_mesh": -0.44, "parting_C39–H41_Å": 1.11, "bonded": "Ru to 2 Ru; O to 1 Ru (×4); C to 1 Ru (×3); C to 2 Ru"}, "top": {"eV_against_the_top_on_the_structures_mesh": 0.0, "parting_C39–H41_Å": 1.48, "bonded": "Ru to 2 Ru; O to 1 Ru (×5); C to 1 Ru (×4); C to 2 Ru; H to 1 Ru"}, "after": {"eV_against_the_top_on_the_structures_mesh": -0.78, "parting_C39–H41_Å": 2.59, "bonded": "Ru to 2 Ru; O to 1 Ru (×5); C to 1 Ru (×4); C to 2 Ru; H to 3 Ru"}}, "at_the_top": {"bonds_to_the_slab_Å": {"Ru1–Ru(s)": [2.61, 2.9], "O15–Ru(s)": [2.15], "O21–Ru(s)": [2.14], "C22–Ru(s)": [2.22], "C24–Ru(s)": [2.32, 2.5], "O29–Ru(s)": [1.98], "C34–Ru(s)": [2.21], "O35–Ru(s)": [2.07], "C36–Ru(s)": [2.23], "C39–Ru(s)": [2.38], "H41–Ru(s)": [1.73], "O43–Ru(s)": [2.34]}, "own_bonds_Å": {"C2–C6": 1.51, "Ru1–O7": 2.06, "C6–O7": 1.28, "C6–C8": 1.41, "C8–C10": 1.4, "C10–C11": 1.49, "Ru1–O15": 2.1, "C10–O15": 1.31, "C16–C20": 1.5, "Ru1–O21": 2.11, "C20–O21": 1.32, "C20–C22": 1.42, "C22–C24": 1.46, "C24–C25": 1.52, "C24–O29": 1.35, "C30–C34": 1.51, "Ru1–O35": 2.04, "C34–O35": 1.38, "C34–C36": 1.44, "C36–C38": 1.44, "C38–C39": 1.48, "Ru1–O43": 2.08, "C38–O43": 1.31}, "bader_charge_e": -1.4, "bader_charges_e": {"Ru1": 1.11, "C2": 0.02, "C6": 0.76, "O7": -1.07, "C8": -0.04, "C10": 0.66, "C11": 0.01, "O15": -1.1, "C16": -0.01, "C20": 0.65, "O21": -1.09, "C22": -0.12, "C24": 0.51, "C25": 0.02, "O29": -1.0, "C30": 0.04, "C34": 0.42, "O35": -0.99, "C36": -0.13, "C38": 0.67, "C39": -0.14, "O43": -1.06}, "work_function_eV": {"clean": 4.87, "with_it": 3.65}, "d_band_centre_of_the_bonded_atoms_when_clean_eV": -1.43, "largest_move_of_a_slab_atom_Å": 0.12, "wavenumbers_cm-1": "1013i 37 45 59 60 71 80 88 102 109 129 134 144 155 162 175 179 191 195 217 220 226 231 238 246 257 265 273 283 289 296 318 328 333 338 370 392 398 414 419 428 443 459 465 523 526 533 573 593 596 612 618 632 639 667 735 769 777 784 835 843 882 893 916 936 963 973 985 990 995 996 999 1003 1007 1009 1011 1074 1100 1114 1187 1189 1201 1243 1251 1258 1315 1336 1339 1342 1343 1344 1348 1360 1379 1398 1403 1406 1408 1411 1416 1419 1422 1423 1426 1437 1444 1479 1525 1632 2881 2901 2906 2912 2937 2948 2950 2968 2983 2986 3011 3016 3018 3027 3033 3040 3043 3051 3060 3107", "structure_Å": "Ru1 0.00 0.00 1.37; C2 0.03 -0.25 5.70; H3 0.03 0.51 6.49; H4 0.93 -0.88 5.81; H5 -0.84 -0.90 5.80; C6 0.04 0.37 4.32; O7 -0.23 -0.44 3.37; C8 0.36 1.74 4.18; H9 0.57 2.28 5.11; C10 0.47 2.50 3.02; C11 0.86 3.94 3.08; H12 1.79 4.09 2.49; H13 1.02 4.28 4.11; H14 0.09 4.56 2.59; O15 0.24 2.04 1.81; C16 -2.78 1.95 2.35; H17 -2.21 2.52 1.59; H18 -3.70 2.49 2.59; H19 -2.15 1.88 3.26; C20 -3.07 0.56 1.87; O21 -2.10 -0.14 1.31; C22 -4.34 -0.01 2.14; H23 -5.02 0.63 2.71; C24 -4.72 -1.41 2.00; C25 -6.06 -1.82 2.58; H26 -6.82 -1.04 2.45; H27 -6.42 -2.74 2.09; H28 -5.94 -2.03 3.66; O29 -3.79 -2.39 1.97; C30 3.95 -0.81 2.86; H31 3.59 -0.65 3.90; H32 4.48 0.10 2.54; H33 4.64 -1.66 2.85; C34 2.77 -1.06 1.95; O35 1.98 0.07 1.84; C36 2.22 -2.38 1.83; H37 2.83 -3.16 2.30; C38 0.91 -2.84 1.45; C39 0.69 -4.30 1.44; H40 1.40 -4.84 2.08; H41 1.42 -4.87 0.29; H42 -0.34 -4.56 1.74; O43 -0.11 -2.07 1.15; Ru(s) 0.02 -0.53 -1.49; Ru(s) 2.03 0.52 -0.18; Ru(s) 0.69 2.89 -0.11; Ru(s) -2.60 -0.40 -0.76; Ru(s) -5.14 -0.19 0.08; Ru(s) -3.87 -2.67 0.02; Ru(s) 3.29 -1.84 -0.05; Ru(s) 0.03 -5.15 -0.69; Ru(s) -1.29 -2.77 -0.74"}}, "notes": ["Whatever has over nine atoms other than H is in a wider cell than the rest. Each energy is taken against its own cell's clean slab."], "run_times": ["a search for a fragment's poses with the learned potential PET-MAD (143 atoms): 3,993 s on 16 vCPUs (Intel Xeon).", "a search for a step's saddles with the learned potential PET-MAD (143 atoms): 2,333 s on 16 vCPUs (Intel Xeon).", "rev-vdW-DF2 search for a saddle and its ends in our DFT code, with the learned potential PET-MAD choosing the steps (143 atoms): 4,101 s on 16 vCPUs (Intel Xeon).", "rev-vdW-DF2 relaxation of a slab in our DFT code (100 atoms): 60 s on 16 vCPUs (AMD EPYC).", "rev-vdW-DF2 single point on a slab in our DFT code, with a search for lower electronic states, 3 runs (100 to 143 atoms): 54 to 988 s each on 16 vCPUs (AMD EPYC).", "r²SCAN+rVV10 single point on a slab in our DFT code, with a search for lower electronic states, 2 runs (100 to 143 atoms): 431 to 525 s each on 16 vCPUs (AMD EPYC, Intel Xeon).", "optB88-vdW single point on a slab in our DFT code, with a search for lower electronic states, 2 runs (100 to 143 atoms): 97 to 100 s each on 16 vCPUs (AMD EPYC).", "RPBE single point on a slab in our DFT code, with a search for lower electronic states, 2 runs (100 to 143 atoms): 73 to 89 s each on 16 vCPUs (AMD EPYC, Intel Xeon).", "searches for saddles and their ends with a learned potential, and not DFT (143 atoms): 27 s on one shared H100.", "rev-vdW-DF2 force constants of an adsorbate by finite differences in our DFT code, 8 runs (143 atoms): 1,467 to 4,410 s each on 16 vCPUs (AMD EPYC, Intel Xeon)."]}